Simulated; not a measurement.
{"formula": "InSnTe3", "space_group": "C2/m", "property": "Bader charges", "method": {"name": "r²SCAN+rVV10, with Bader's analysis of the density", "program": "our DFT code", "known_error": "In our tests on over 100 crystals, our DFT code's and VASP's mean charges of an element differed by 0.01 e in the median, and by about 0.3 e at most, in perchlorates, where our DFT code's match a calculation with all the electrons."}, "notes": ["A Bader charge is not an oxidation state: in a salt it's usually smaller, and in an alloy it also counts how the atoms share the space.", "Our own script averages the atoms' charges, and gives any maximum of the density on a bond between two like atoms of a non-metal or metalloid to those atoms.", "Electrons between the atoms, as in an electride, count as an atom's unless the density has a maximum there.", "The values leave out spin–orbit coupling."], "structure": {"cell": {"a": 14.084, "b": 4.138, "c": 12.654, "beta": 118}, "sites": [["In", "4i", 0.1629, 0, 0.3106], ["Sn", "4i", 0.1786, 0, 0.8271], ["Te", "4i", 0.1532, 0, 0.0689], ["Te", "4i", 0.1757, 0, 0.591], ["Te", "4i", 0.5005, 0, 0.2741]], "relaxed_in": "r²SCAN+rVV10", "starting_structure": "a calculated one from the Alexandria database"}, "values": {"mean_charges_e": {"In": 0.83, "Sn": 0.77, "Te": -0.53}, "mean_basin_volumes_Å3": {"In": 20.8, "Sn": 22.7, "Te": 39.8}}, "ground_state": {"method": "r²SCAN+rVV10", "program": "our DFT code", "energy_above_hull_meV_per_atom": 74, "magnetic_order": "none"}, "notes_on_the_results": {"notes": ["The remaining notes are on the crystal's structure and ground state.", "Another structure of this formula, one built by analogy with a form of InSiTe₃, in space group P-31m, lies 9 meV per atom below the crystal."]}, "run_times": {"this_property": ["Our DFT code, r²SCAN+rVV10 single point with Bader charges (10 atoms, 288 k-points): 20 s on 16 vCPUs (AMD EPYC)."]}}